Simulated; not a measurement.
{"formula": "GeTe2O6", "space_group": "C2/c", "property": "refractive index and optical absorption", "method": {"name": "r²SCAN by independent particles, moved to HSE06's gap, without excitons, local fields, phonons or spin–orbit coupling", "program": "dft", "known_error": "In our tests on 54 crystals with direct gaps over 1.2 eV, it missed the refractive index measured below the gap by 3% on average, while Abbe numbers were about a quarter too high, and absorption near the edge was often only half the measured."}, "notes": ["Local fields, which are strong in a molecule or a molecular ion, would lower the index most along its bonds, and can halve the birefringence. If p, d or f levels of Te form a band edge, spin–orbit coupling mixes them, which can brighten a weak or forbidden transition, though not one that parity forbids, and can shrink the spread between polarisations.", "Coordinates of k are in the reciprocal axes of the conventional cell.", "The remaining notes are on the crystal's structure and ground state.", "The gap in r²SCAN is typically 20 to 30% too narrow, by our tests."], "values": {"refractive_index_at_long_wavelengths": 1.73, "electronic_permittivity": 2.98, "refractive_index_at_589_nm": 1.76, "refractive_index_at_589_nm_by_polarisation": {"along b": 1.69, "at 21° from c": 1.74, "at 56° from a": 1.85}, "birefringence_at_long_wavelengths": 0.151, "birefringence_at_589_nm": 0.165, "abbe_number": 28, "onset_of_direct_absorption_at_1_per_μm_eV": 4.89, "onset_above_band_gap_eV": 0.14, "onset_of_direct_absorption_at_10_per_μm_eV": 5.11, "direct_absorption_at_589_nm_per_μm": 0, "efficiency_of_an_ideal_solar_cell_0.5_μm_thick_by_direct_absorption_percent": 0.0}, "structure": {"cell": {"a": 10.451, "b": 9.842, "c": 9.033, "beta": 124.97}, "sites": [["Ge", "4e", 0, 0.1969, 0.25], ["Te", "8f", 0.1618, 0.4714, 0.5273], ["O", "8f", 0.0858, 0.4884, 0.6714], ["O", "8f", 0.0966, 0.2872, 0.4555], ["O", "8f", 0.1415, 0.1005, 0.2534]], "relaxed_in": "r²SCAN", "starting_structure": "a calculated one from the Alexandria database"}, "ground_state": {"method": "r²SCAN", "program": "dft", "energy_above_hull_meV_per_atom": 106, "magnetic_order": "none"}, "notes_on_the_results": {"notes": ["Every transition is moved up by 0.88 eV, which makes the least direct gap 4.89 eV, as in HSE06. The band gap in HSE06 is 4.75 eV, and without phonons nothing is absorbed between the two.", "The transition across r²SCAN's least direct gap, at a point near k = (0.67, 0.1, −0.11), is weak: its Kane energy 2|p|²/m is 0.17 eV, as a mean over polarisations. The first transition at that point whose mean Kane energy is 1 eV or more lies 1.80 eV higher.", "Some polarisation reaches 1 per μm at 4.89 eV, and at 5.07 eV all of them do, a spread of 0.18 eV. The first polarisation lies along b and the last at 14° from a, 90° apart.", "Up to 12 eV, the mean ε₂, smoothed by 0.1 eV, has peaks of 2.3 at 5.6 eV, 3.5 at 7.1 eV and 2.8 at 11.0 eV.", "Spin–orbit coupling, which is left out, narrows the band gap by 0.08 eV, but hardly changes the least direct one.", "The onsets share the error of HSE06's gap. In our tests on crystals other than halides to which it gave 4 to 6 eV, HSE06 missed 14 measured band gaps by 0.4 eV on average, nearly always too narrow, and 28 edges of absorption by as much, either way.", "The remaining notes are on the crystal's structure and ground state.", "The crystal lies 106 meV per atom above another structure of this formula, a measured one (COD 2017124) in space group P2_1/c."]}, "run_times": {"this_property": ["HSE06 single point with band energies (18 atoms, 18 k-points, bands at 7 k-points): 19 s on 16 vCPUs (AMD EPYC).", "r²SCAN single point with independent-particle optics (18 atoms, 45 k-points, 155 bands, k·p interpolation between the k-points): 88 s on 4 vCPUs (AMD EPYC).", "r²SCAN single point with independent-particle optics (18 atoms, 45 k-points, 1 k-point for the optics, 38 empty bands): 25 s on 4 vCPUs (AMD EPYC).", "Together these used 13 vCPU-minutes."]}}